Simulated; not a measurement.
{"formula": "Ho3Ag4Sn4", "space_group": "Immm", "property": "relaxed structure and formation energy", "method": {"name": "r²SCAN", "program": "our DFT code", "known_error": "On compounds of trivalent lanthanides with 4f in the core in our tests, it missed measured volumes by 1.5% and five formation enthalpies by 0.1 eV per atom on average. Its competing phases and elements may have used one too. Put on one zero, their energies agreed within 0.13 meV per atom in nine of ten, but about one magnetic run in fifty ended in another state."}, "notes": ["A learned potential took the relaxation's first steps, and DFT finished it. No distortion of lower symmetry was looked for, except any that an order of spins or orbitals brings, so the crystal may be unstable against one.", "The values with spin–orbit coupling rest on a further run, with no atom moved. All the others leave it out. The coupling's change in the states at the Fermi level is from a coarse mesh of k-points, which in our tests left it up to 0.06 per eV per atom off.", "The hull is built from a list of measured and predicted phases of these elements, in the same method. Most of those were relaxed by a learned potential and then loosely by DFT, which in a few left the potential's cell as it was.", "The states at the Fermi level are averaged over about 0.1 eV.", "A label such as Ho1 counts that element's sites, in the structure's order.", "The formation energy is relative to hcp Ho (taken without spin, though weak 5d moments would lower it by about 20 meV per atom), fcc Ag and grey Sn.", "Ho is calculated as trivalent, with its 4f electrons held in the core, so their moment and levels are left out. Its PAW file is pslibrary's, regenerated with an added f projector that was set by agreement with VASP.", "Holding 4f in the core leaves false steps in formation energy from one lanthanide to the next. The energy above the hull mostly cancels these steps. r²SCAN puts grey tin, the reference for Sn, about 0.1 eV per atom too far below white tin, the metal (against the real difference in Mehl et al., arXiv:2010.07168). So a metal's formation energy can be about 0.1 eV too high for each Sn atom, as our fit to measured intermetallics also finds, with a wide scatter. That changes its energy above the hull only where elemental Sn is a competing phase. A frozen 4f shell overstates the lanthanides' contraction. In our r²SCAN tests against measured cells, insulators' volumes were typically 2% too large with Pr or Nd and 1 to 2% too small with Dy to Tm, against 0.5% too large with Y, La or Lu.", "Its values with spin–orbit coupling are our DFT code's without it, plus the changes that VASP finds in r²SCAN, since our DFT code can't add it with our PAW files that hold 4f electrons in the core."], "values": {"formation_energy_eV_per_atom": -0.518, "energy_above_hull_meV_per_atom": 17, "band_gap_eV": 0.0, "states_at_fermi_level_per_eV_per_atom": 0.21, "unenhanced_sommerfeld_coefficient_mJ_per_K2_per_mol_of_atoms": 0.49, "density_g_per_cm3": 9.24, "volume_Å3_per_atom": 22.89, "magnetic_order_without_4f_moments": "none", "formation_energy_with_spin_orbit_eV_per_atom": -0.515, "band_gap_with_spin_orbit_eV": 0.0, "states_at_fermi_level_with_spin_orbit_per_eV_per_atom": 0.21, "dimensions_of_bonding": 3, "is_polar": false, "nearest_neighbours_Å": {"Ag–Sn": 2.72, "Ho–Sn": 3.18, "Ho–Ag": 3.23}, "neighbours": {"Ho1": "6 Sn (4 at 3.18 and 2 at 3.25 Å) [octahedron]", "Ho2": "6 Ag (4 at 3.23 and 2 at 3.36 Å), 6 Sn (2 at 3.29 and 4 at 3.32 Å) and 1 Ho at 3.90 Å [2 more Sn at 3.88 Å]", "Ag": "4 Sn (1 at 2.72, 2 at 2.77 and 1 at 2.80 Å), 1 Ag at 2.91 Å and 3 Ho (2 at 3.23 and 1 at 3.36 Å)", "Sn1": "2 Ag at 2.72 Å, 1 Sn at 2.87 Å and 6 Ho (2 at 3.18 and 4 at 3.32 Å)", "Sn2": "6 Ag (4 at 2.77 and 2 at 2.80 Å) and 3 Ho (1 at 3.25 and 2 at 3.29 Å) [2 more Ho at 3.88 Å]"}, "lowest_mixture_of_other_formulas": [{"formula": "HoAgSn", "space_group": "P6_3mc", "share_of_atoms": 0.818, "formation_energy_eV_per_atom": -0.654, "structure_is_from": "the Materials Project"}, {"formula": "Ag", "share_of_atoms": 0.091}, {"formula": "Sn", "share_of_atoms": 0.091}], "energy_above_that_mixture_meV_per_atom": 17}, "structure": {"cell": {"a": 4.536, "b": 7.322, "c": 15.165}, "sites": [["Ho", "2a", 0, 0, 0], ["Ho", "4j", 0.5, 0, 0.3715], ["Ag", "8l", 0, 0.3013, 0.3281], ["Sn", "4h", 0, 0.1958, 0.5], ["Sn", "4i", 0, 0, 0.2142]], "relaxed_in": "r²SCAN", "before_relaxation": {"source": "a calculated one from the Materials Project", "space_group": "Immm", "cell": {"a": 4.572, "b": 7.4, "c": 15.288}, "sites": [["Ho", "2a", 0, 0, 0], ["Ho", "4j", 0.5, 0, 0.3734], ["Ag", "8l", 0, 0.3017, 0.3281], ["Sn", "4h", 0, 0.1972, 0.5], ["Sn", "4i", 0, 0, 0.2151]]}}, "notes_on_the_results": {"notes": ["Another structure of this formula, one built by analogy with a form of Ho₃Cu₄Sn₄, in space group C2/m, lies 3 meV per atom below the crystal, which counts as a tie, and has nearly the same volume.", "The relaxed crystal is itself among the listed phases, one from the Materials Project, and the Materials Project or the COD lists a sample in its space group.", "No lower state came from starting with parallel spins."]}, "run_times": {"relaxation_and_ground_state": ["The learned potential PET-OMat, first guess at the structure, which DFT may not use (11 atoms): 8 s on 4 vCPUs (Intel Xeon).", "Our DFT code, r²SCAN single point, 4 runs (11 atoms): from 11 s (135 k-points, light settings) to 27 s (48 k-points, spin-polarised) on 4 vCPUs (AMD EPYC), summing to 74 s.", "Our DFT code, r²SCAN single point (11 atoms, 432 k-points): 12 s on 16 vCPUs (AMD EPYC).", "Our DFT code, r²SCAN relaxation (11 atoms, 160 k-points, 5 steps): 13 s on 16 vCPUs (AMD EPYC).", "Our DFT code, r²SCAN single point with band energies (11 atoms, 192 k-points, bands at 175 k-points): 20 s on 16 vCPUs (AMD EPYC)."]}}